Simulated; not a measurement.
{"formula": "Ba2AuSn2", "space_group": "C2/m", "property": "Mössbauer parameters", "of": {"nucleus": "197Au"}, "method": {"name": "r²SCAN", "program": "dft", "known_error": "Those of linear gold(I) were 11 to 38% too small, and those of square-planar gold(III) up to 1.9 mm/s off, most of all where the measured one is near zero."}, "notes": ["Spin–orbit coupling is left out, which can move the gradients at and beside Au and Sn. In our tests it moved some heavy elements' by next to nothing, and Bi's in Bi₂Se₃ by over half.", "The line was fitted to shifts from −1.47 to +2.45 mm/s, so one outside that range may be further off."], "structure": {"cell": {"a": 12.775, "b": 4.86, "c": 12.581, "beta": 116.87}, "sites": [["Ba", "4i", 0.0985, 0, 0.3952], ["Ba", "4i", 0.2898, 0, 0.8513], ["Au", "4i", 0.44, 0, 0.1898], ["Sn", "4i", 0.0454, 0, 0.9161], ["Sn", "4i", 0.388, 0, 0.3876]], "relaxed_in": "r²SCAN", "starting_structure": "a calculated one from the Alexandria database"}, "values": {"sites": {"Au": {"isomer_shift_mm_per_s": null, "quadrupole_splitting_mm_per_s": 4.23, "Vzz_1e21_V_per_m2": 39.6, "asymmetry": 0.21, "Vzz_axis": "at 88° to its shortest bond (to Sn)"}}}, "ground_state": {"method": "r²SCAN", "program": "dft", "energy_above_hull_meV_per_atom": 36, "magnetic_order": "none"}, "notes_on_the_results": {"notes": ["The parameters are for atoms at rest. Velocities are for the γ ray of 77.3 keV. The splitting has the sign of eQVzz, for the ground level's tabulated quadrupole moment Q of +547 mb (Stone, IAEA, INDC(NDS)-0833, 2021).", "At Au the isomer shift comes out as +3.72 mm/s.", "By Löwdin's projections in the DFT code, Au's d orbitals hold 9.67 electrons, and dxy + dx²−y² − (dxz + dyz)/2 − dz² is −0.04, with z along the axis of Vzz. These counts move charge from anions to cations, so they compare only between sites with like neighbours, and to about 0.03 electron. A positive imbalance makes Vzz more positive, but uneven p orbitals, which aren't counted, often outweigh it.", "The isomer shift is against a source in Pt, from the density at the nucleus by a straight line that is fitted to the measured shifts of 12 sites. It misses those by nearly a fifth of their range, so the shift isn't given as a value."]}, "run_times": {"this_property": ["r²SCAN single point with electric field gradients (10 atoms, 1,200 k-points): 2.8 min on 16 vCPUs (Intel Xeon).", "r²SCAN single point with electric field gradients on a coarser k-mesh as a check (10 atoms, 540 k-points): 64 s on 4 vCPUs (Intel Xeon).", "r²SCAN single point (10 atoms, 288 k-points): 24 s on 16 vCPUs (AMD EPYC).", "Together these used 55 vCPU-minutes."]}}